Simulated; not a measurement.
{"formula": "Ta3MoFe2", "space_group": "P4/mmm", "property": "magnetic moments under pressure", "method": {"name": "r²SCAN, from cells of slightly less and more volume with the shape and atoms relaxed, at 0 K", "program": "dft", "known_error": "In our tests of r²SCAN on three strongly magnetic metals, the net moment's fall with pressure was within 12% of the measured one in two of them, but three times too small in YFe₂, and in 29 crystals whose d ln m/d ln V was 1 or more, another meta-GGA found no magnetic order in half, and typically differed by a factor of two in the rest."}, "notes": ["The values leave out spin–orbit coupling.", "The remaining notes are on the crystal's structure and ground state.", "r²SCAN puts the magnetic metals Cr, Fe and Co too low in energy beside many of their compounds, so one that has been made can seem unstable, most of all where that element is among its competing phases.", "r²SCAN can give a metal moments that are too large, or that the real one lacks, and can choose the wrong order."], "values": {"log_moment_slope_with_log_volume": 2.28, "hydrostatic_bulk_modulus_GPa": 219}, "structure": {"cell": {"a": 3.142, "c": 9.206}, "sites": [["Ta", "1a", 0, 0, 0], ["Ta", "2g", 0, 0, 0.327], ["Mo", "1d", 0.5, 0.5, 0.5], ["Fe", "2h", 0.5, 0.5, 0.1588]], "relaxed_in": "r²SCAN", "starting_structure": "a calculated one from the Alexandria database"}, "ground_state": {"method": "r²SCAN", "program": "dft", "energy_above_hull_meV_per_atom": 59, "magnetic_order": "antiferromagnetic"}, "notes_on_the_results": {"notes": ["With 2% less and more volume (steps of 0.02 in ln V), and the shape and atoms relaxed, in the same magnetic order, the pressure changes by +4.59 and −4.17 GPa, which is a bulk modulus of 219 GPa. Each 1% of volume changes a by 0.33% and c by 0.33%.", "The integral of the spin density's size, which is 0.71 μB per atom, changes by −4.38% when squeezed and by +4.74% when stretched, so d ln m/d ln V is 2.28."]}, "run_times": {"this_property": ["r²SCAN relaxation in a fixed cell, 5 runs (12 atoms, 484 k-points, spin-polarised): from 23 s (1 step) to 40 s (3 steps) on 16 vCPUs, summing to 2.4 min."]}}